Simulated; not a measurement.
{"formula": "Zr2Ir", "space_group": "I4/mcm", "property": "phonon-limited electrical resistivity", "method": {"name": "An attempt at harmonic phonons and their coupling to the electrons by linear response in r²SCAN, without spin–orbit coupling", "program": "dft", "known_error": "In our tests, several metals that have been made had an imaginary phonon in PBEsol, and of the 48 that didn't, three had one in r²SCAN."}, "notes": ["The remaining notes are on the crystal's structure and ground state.", "A real form can lie above another if it is made at high pressure or temperature. DFT can also misrank two forms, as r²SCAN puts rutile above anatase, and hcp Co above bcc."], "caution": "The crystal's structure or ground state is in some doubt; see the notes after the results.", "values": {"resistivity_300K_microohm_cm": null}, "structure": {"cell": {"a": 6.502, "c": 5.779}, "sites": [["Zr", "8h", 0.1735, 0.6735, 0], ["Ir", "4a", 0, 0, 0.25]], "relaxed_in": "r²SCAN", "starting_structure": "a calculated one from the Materials Project"}, "ground_state": {"method": "r²SCAN", "program": "dft", "energy_above_hull_meV_per_atom": 33, "magnetic_order": "none"}, "notes_on_the_results": {"notes": ["No value is given. In r²SCAN it has an imaginary harmonic phonon, of 2.5i meV at q = (0.5, 0.5, 0) in the reciprocal axes of the cell that is given. The crystal may distort, or be held by its atoms' own motion, or the functional may be wrong. A mode this small can also come from too few k-points. In that phonon, Ir has 50% of the atoms' mean square displacement and Zr 50%. That displacement is 100% in the plane of a and b. Of the mean square motion between Ir and its nearest neighbours (Zr and Ir), 18% is along the bonds and the rest across them. Spin–orbit coupling is left out, which may matter with Ir.", "The remaining notes are on the crystal's structure and ground state.", "The crystal lies 33 meV per atom above another structure of this formula, one from Alexandria in space group Pnma."]}, "run_times": {"this_property": ["r²SCAN single point, 2 runs (6 atoms): 5 s (72 k-points) and 5 s (9×9×9 k-mesh) on 4 vCPUs.", "r²SCAN relaxation (6 atoms, 7×7×7 k-mesh, 2 steps): 5 s on 4 vCPUs (AMD EPYC 9R45).", "r²SCAN DFPT electron–phonon coupling with its ground state, Boltzmann resistivity and Eliashberg equations, completed despite an imaginary phonon (6 atoms, 432 k-points, 16-point q-mesh, 8,192-point fine k- and q-mesh): 62 min on 60 vCPUs (Intel Xeon).", "Together these used 62 vCPU-hours."]}}